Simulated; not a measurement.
{"formula": "LaMgZr2", "space_group": "P4mm", "property": "Bader charges", "method": {"name": "r²SCAN, with Bader's analysis of the density", "program": "our DFT code", "known_error": "In our tests on over 100 crystals, our DFT code's and VASP's mean charges of an element differed by 0.01 e in the median, and by about 0.3 e at most, in perchlorates, where our DFT code's match a calculation with all the electrons."}, "notes": ["Sites are numbered by element in the order of the structure's list, and are given only where an element's atoms differ by 0.05 e or more.", "A Bader charge is not an oxidation state: in a salt it's usually smaller, and in an alloy it also counts how the atoms share the space.", "Our own script averages the atoms' charges, and gives any maximum of the density on a bond between two like atoms of a non-metal or metalloid to those atoms.", "Electrons between the atoms, as in an electride, count as an atom's unless the density has a maximum there."], "values": {"mean_charges_e": {"La": 0.18, "Mg": 0.47, "Zr": -0.25}, "charges_of_unlike_sites_e": {"Zr1": -0.53, "Zr2": 0.04}, "mean_basin_volumes_Å3": {"La": 30.9, "Mg": 17.6, "Zr": 28.0}, "electrons_outside_the_atoms_per_formula_unit": 0.15}, "structure": {"cell": {"a": 3.256, "c": 9.937}, "sites": [["La", "1a", 0, 0, 0], ["Mg", "1b", 0.5, 0.5, 0.2732], ["Zr", "1a", 0, 0, 0.5066], ["Zr", "1b", 0.5, 0.5, 0.7214]], "relaxed_in": "r²SCAN", "starting_structure": "a calculated one from the Alexandria database"}, "ground_state": {"method": "r²SCAN", "program": "our DFT code", "energy_above_hull_meV_per_atom": 109, "magnetic_order": "none"}, "notes_on_the_results": {"notes": ["The density has maxima away from the nuclei, whose 0.15 electrons per formula unit belong to no atom."]}, "run_times": {"this_property": ["Our DFT code, r²SCAN single point with Bader charges (4 atoms, 2,000 k-points): 32 s on 4 vCPUs (AMD EPYC)."]}}